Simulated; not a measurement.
{"formula": "SrYMnS4", "space_group": "P-1", "property": "altermagnetism and spin splitting", "method": {"name": "r²SCAN", "program": "dft", "known_error": "Its classing of a given order agreed with a second analysis for all 137 antiferromagnets in our tests, so it is as sure as the calculated order and structure."}, "notes": ["The remaining notes are on the crystal's structure and ground state.", "r²SCAN can choose the wrong magnetic order, or give one to a crystal that really has none."], "caution": "The crystal's structure or ground state is in some doubt; see the notes after the results.", "structure": {"cell": {"a": 6.457, "b": 6.79, "c": 7.985, "alpha": 105.35, "beta": 91.57, "gamma": 103.15}, "sites": [["Sr", "2i", 0.2034, 0.2751, 0.4492], ["Y", "2i", 0.1873, 0.2795, 0.9419], ["Mn", "2i", 0.3562, 0.798, 0.8299], ["S", "2i", 0.0323, 0.5399, 0.7789], ["S", "2i", 0.2325, 0.9784, 0.6526], ["S", "2i", 0.2703, 0.9848, 0.1116], ["S", "2i", 0.494, 0.4927, 0.2176]], "relaxed_in": "r²SCAN", "starting_structure": "a calculated one from the Alexandria database"}, "values": {"is_altermagnet": false, "largest_spin_moment_within_a_sphere_μB": 3.55}, "ground_state": {"method": "r²SCAN", "program": "dft", "energy_above_hull_meV_per_atom": 86, "magnetic_order": "antiferromagnetic"}, "notes_on_the_results": {"notes": ["In the calculated order, spins are opposed in all of the Mn–Mn pairs at 3.44 Å. The real crystal's pattern can be another.", "It isn't an altermagnet, since a translation takes one spin's atoms to the other's, which makes the two spins' bands the same at every k-point. None of the orders that were searched is one.", "The remaining notes are on the crystal's structure and ground state.", "The crystal's relaxation began in space group P2_1/m with 14 atoms in the primitive cell, and didn't keep that symmetry.", "Without a U, the gap in r²SCAN of a compound with moments on an open d shell can be several times too narrow."]}}